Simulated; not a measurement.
{"formula": "LiPaBr5", "space_group": "C2/c", "property": "orbital make-up of the electronic states", "method": {"name": "r²SCAN+rVV10, with Löwdin's projections of the states", "program": "our DFT code", "known_error": "In our tests on 61 crystals, our DFT code and VASP agreed within 0.05 eV on a centre and 1 point on a share nine times in ten, but another choice of orbitals often changes a share by 10 to 60% of itself, and typically moves a centre by 0.1 eV, or by 0.3 for an early metal's d and 0.7 for a metal's p."}, "notes": ["Our DFT code projects the states on free atoms' orbitals, made orthogonal by Löwdin's method, and our own script averages over energy, so counts and shares are approximate.", "A shell's centre is the mean energy of the middle 80% of its filled states, over all its element's atoms, and its marks are the means around their 10% and 90% points. Its count includes its share of the bonds, so a formally empty shell has one too.", "Energies are from the valence-band top, and states are counted down to −12 eV, or −17 for Pa 6d and Br 4p. A shell may have gaps between its marks, so its centre is a mean and needn't be a level. Weight in a distant band can pull a mark far out, and the centre too.", "In reality the 5f states of Pa are much changed by spin–orbit coupling and by correlation, which are left out, so their figures are only a rough guide.", "The shares of the highest filled and the lowest empty state are means over any states that are degenerate with them. Those within 0.3 eV can differ, since a flatter band nearby can outweigh that state.", "The rest of the states lies in shells that aren't named, such as most elements' outer s, or in no orbital, as between the atoms. Most metals' empty p shells aren't projected on, so their neighbours' counts and shares take in part of that weight.", "The d shell of Pa is wide enough to take in part of the neighbours' states, so its weight in the filled states can be too high.", "These states are calculated without spin–orbit coupling, which would split Br 4p.", "The remaining notes are on the crystal's structure and ground state.", "Few compounds of Pa have been made, so a missing competing phase is likelier than usual.", "A partly filled 5f shell has several states in r²SCAN, and a calculation can end in one that is up to 0.1 eV per atom above the lowest, with another gap and another ranking of the magnetic orders.", "r²SCAN puts the filled 5f levels of protactinium too high and the empty ones too low, so the real gap may be much wider than r²SCAN's, as it was by 1.5 to 2 eV in our tests of three dioxides.", "With spin–orbit coupling a gap in r²SCAN+rVV10 is usually too narrow, so it needn't be nearer the real one than the gap without.", "r²SCAN+rVV10 can choose the wrong magnetic order, or give one to a crystal that really has none."], "caution": "The crystal's structure or ground state is in some doubt; see the notes after the results.", "values": {"filled_shells": {"Pa 6d": {"electrons_per_atom": 2.2, "centre_eV": null, "lower_mark_eV": null, "upper_mark_eV": -3.1}, "Pa 5f": {"electrons_per_atom": 1.8, "centre_eV": -1.22, "lower_mark_eV": -3.4, "upper_mark_eV": 0.0}, "Br 4p": {"electrons_per_atom": 5.3, "centre_eV": -3.27, "lower_mark_eV": -4.5, "upper_mark_eV": -2.3}}, "shares_within_0.3_eV_of_the_valence_band_top_percent": {"Pa 5f": 100}, "shares_within_0.3_eV_of_the_conduction_band_bottom_percent": {"Pa 5f": 88, "Br 4p": 8, "Pa 6d": 1, "the rest": 3}, "shares_of_the_highest_filled_state_percent": {"Pa 5f": 100}, "shares_of_the_lowest_empty_state_percent": {"Pa 5f": 89, "Br 4p": 5, "Pa 6d": 2, "the rest": 3}}, "structure": {"cell": {"a": 10.777, "b": 9.48, "c": 10.776, "beta": 117.74}, "sites": [["Li", "4e", 0, 0.1416, 0.25], ["Pa", "4c", 0.25, 0.25, 0], ["Br", "4e", 0, 0.6734, 0.25], ["Br", "8f", 0.1153, 0.3163, 0.1567], ["Br", "8f", 0.1713, 0.0309, 0.4786]], "relaxed_in": "r²SCAN+rVV10", "starting_structure": "a calculated one from the Alexandria database"}, "ground_state": {"method": "r²SCAN+rVV10", "program": "our DFT code", "energy_above_hull_meV_per_atom": 70, "magnetic_order": "antiferromagnetic"}, "notes_on_the_results": {"notes": ["Part of Pa 6d lies far down, among the s bands, which pull its lower mark down to −15.5 eV, and can pull its centre too, which comes out at −5.61 eV, so neither is given as a value.", "The remaining notes are on the crystal's structure and ground state.", "The ground state's moments on protactinium are the spins alone, without the orbital moments that spin–orbit coupling brings. The real moments on protactinium, and their order, may be quite different, or they may vanish."]}, "run_times": {"this_property": ["Our DFT code, r²SCAN+rVV10 single point with density of states (14 atoms, 4×4×4 k-mesh, 9×9×9 k-mesh for the density of states, spin-polarised): 2.9 min on 16 vCPUs (Intel Xeon)."]}}